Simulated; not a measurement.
{"material": "Ir(111) on LaAlO₃(11−20) (rhombohedral perovskite structure)", "family": "metal films on oxides and halides", "design": {"metal": "Ir(111)", "substrate": "LaAlO3(11-20)"}, "interface": "Ir(111) on LaAlO₃(11−20) (rhombohedral perovskite structure)", "metal_structure": "fcc", "model": "A clean film on a clean face, at 0 K. It is strained to a common cell with at least six of its atoms to a layer, and never to a smaller one or a multiple of that, even where the two lattices match, so it usually meets the face at many different sites. The work of adhesion is the work to part them, or twice the metal's surface energy if that is less. The contact angle follows from it by the Young–Dupré equation.", "method": "r²SCAN+rVV10 with PAW at 450 eV, in the DFT code. The learned potential PET-MAD searched for the face's reconstruction and the film's placing, and DFT relaxed the lowest that it found, with the ceramic's lower half held and the film's outer layers rigid. There is no dipole correction. Each material's crystal and surface energy, and an insulator's band edges, were calculated once beforehand, and aren't among this design's timed runs.", "check_against_measurements": {"summary": "The work of adhesion was compared with published wetting, mostly read at second hand (Harding 1970, Ogino 1973, Li 1992, Gladkikh 2015, and others). Nearly all is of liquid drops, whose works were divided by 0.78, the median ratio of the liquids' measured tensions to the calculated surface energies. On 46 pairs, changes were 0.73 J/m² off, against 0.84 for predicting none, but changes of substrate alone were no better than predicting none, and Fe, Co and Ni on silica came out about 1 J/m² too low. So the least change is supported only for a change of metal. A single contact angle, fitted to all pairs, does better, at 0.60. Pairs that reacted in the laboratory were left out, though some are allowed here, such as Ti on MgO. The angle was not scored, and the height and the barrier are unchecked. Three pairs that were found later, on Y₂O₃ and BaTiO₃, were missed by 0.4 to 0.6 J/m², and leave those figures nearly as they are. Only 16 of the listed crystals were compared, so the rest are unchecked, as are films of Sb, Bi and compounds.", "properties": {"work of adhesion": {"bar": "missed, with an error in a change of 0.73 J/m² where at most 0.45 was allowed, and 73% of signs right where 80% were needed", "least_change_taken_as_resolved": "0.8 J/m²"}}, "failed": {"a work of adhesion's change between two substrates": "an error in a change of 0.68 J/m², against a bar of 0.45 and 0.60 for predicting no change"}}, "work_of_adhesion_J_per_m2": 1.36, "work_to_part_J_per_m2": 1.36, "work_to_part_before_sides_relax_J_per_m2": 1.62, "work_to_part_by_PET_MAD_J_per_m2": 0.94, "contact_angle_degrees": 122, "metal_surface_energy_J_per_m2": 2.91, "ceramic_surface_energy_mean_of_both_faces_J_per_m2": 1.86, "first_layer_above_highest_ceramic_atom_angstrom": 2.03, "first_layer_to_nearest_ceramic_atom": {"Ir–O": {"least_angstrom": 2.04, "mean_angstrom": 2.83}, "Ir–La": {"least_angstrom": 3.12, "mean_angstrom": 3.56}, "Ir–Al": {"least_angstrom": 3.23, "mean_angstrom": 3.72}}, "in_the_top_angstrom_of_a_cell_of_the_bare_face": "3 O and 2 La", "area_angstrom2": 121.3, "film_principal_strains": [-0.0151, -0.0331], "angle_as_laid_between_film_shortest_in_plane_bond_and_face_shortest_repeat_degrees": 25.3, "k_mesh": [3, 2, 1], "electron_barrier_with_HSE06_edges_eV": 2.09, "ceramic_HSE06_gap_on_its_mesh_eV": 5.29, "barrier_range_over_the_middle_atoms_eV": 0.37, "barrier_definition": "The bulk's HSE06 conduction edge, lined up on the electrostatic potential at the slab's middle atoms, less the slab's r²SCAN+rVV10 Fermi level. The range is the span of those atoms' line-ups. That span is between single sites of a thin, relaxed slab, and isn't the mean's error. In 173 test designs the innermost atoms alone moved the mean by at most about 0.25 eV.", "bulk_HSE06_and_r2SCAN_edges_seconds_on_16_CPUs": 36, "crystals": ["LaAlO₃ is indexed in R-3c, with a = 5.353 Å, c = 13.077 Å, as DFT relaxed it. It started from the Crystallography Open Database's entry 1521190, which PET-MAD relaxed first."], "structure_relaxed_by_PET_MAD": {"cell_angstrom": [[-7.55, -5.344, 0.0], [7.591, -10.687, 0.0], [0.0, 0.0, 29.941]], "elements": ["O", "O", "O", "O", "O", "O", "O", "O", "O", "La", "La", "La", "La", "La", "La", "Al", "Al", "Al", "Al", "Al", "Al", "O", "O", "O", "O", "O", "O", "O", "O", "O", "O", "O", "O", "O", "O", "O", "O", "O", "O", "La", "La", "La", "La", "La", "La", "Al", "Al", "Al", "Al", "Al", "Al", "O", "O", "O", "O", "O", "O", "O", "O", "O", "O", "O", "O", "O", "O", "O", "O", "O", "O", "La", "La", "La", "La", "La", "La", "Al", "Al", "Al", "Al", "Al", "Al", "O", "O", "O", "O", "O", "O", "O", "O", "O", "O", "O", "O", "O", "O", "O", "O", "O", "O", "La", "La", "La", "La", "La", "La", "Al", "Al", "Al", "Al", "Al", "Al", "O", "O", "O", "O", "O", "O", "O", "O", "O", "Ir", "Ir", "Ir", "Ir", "Ir", "Ir", "Ir", "Ir", "Ir", "Ir", "Ir", "Ir", "Ir", "Ir", "Ir", "Ir", "Ir", "Ir", "Ir", "Ir", "Ir", "Ir", "Ir", "Ir", "Ir", "Ir", "Ir", "Ir", "Ir", "Ir", "Ir", "Ir", "Ir", "Ir", "Ir", "Ir", "Ir", "Ir", "Ir", "Ir", "Ir", "Ir", "Ir", "Ir", "Ir", "Ir", "Ir", "Ir", "Ir", "Ir", "Ir", "Ir", "Ir", "Ir", "Ir", "Ir", "Ir", "Ir", "Ir", "Ir", "Ir", "Ir", "Ir", "Ir", "Ir", "Ir", "Ir", "Ir", "Ir", "Ir", "Ir", "Ir", "Ir", "Ir", "Ir", "Ir", "Ir", "Ir", "Ir", "Ir"], "positions_angstrom": [[-3.779, -9.016, 5.5], [-3.793, -3.673, 5.5], [3.785, -9.016, 5.5], [0.024, -1.675, 5.5], [0.052, -12.362, 5.5], [0.038, -7.019, 5.5], [-1.878, -5.346, 6.412], [5.7, -10.689, 6.412], [-1.864, -10.689, 6.412], [-1.871, -8.017, 6.418], [-1.884, -2.674, 6.418], [5.693, -8.017, 6.418], [1.898, -2.674, 6.457], [1.925, -13.361, 6.457], [1.911, -8.018, 6.457], [0.009, -10.907, 6.594], [-0.005, -5.563, 6.594], [-0.018, -0.22, 6.594], [-3.737, -10.471, 6.594], [-3.751, -5.128, 6.594], [3.827, -10.471, 6.594], [1.904, -5.345, 6.539], [-5.66, -5.345, 6.539], [1.918, -10.688, 6.539], [-3.713, -6.776, 7.615], [3.864, -12.12, 7.615], [3.851, -6.776, 7.615], [-0.029, -9.258, 7.616], [-0.043, -3.914, 7.616], [-0.016, -14.601, 7.616], [-0.05, -6.543, 8.091], [-0.064, -1.2, 8.091], [-0.037, -11.887, 8.091], [-3.692, -9.49, 8.091], [-3.705, -4.147, 8.091], [3.872, -9.49, 8.091], [1.898, -2.672, 9.063], [1.925, -13.36, 9.063], [1.911, -8.016, 9.063], [1.904, -5.345, 9.209], [-5.66, -5.345, 9.209], [1.918, -10.688, 9.209], [-1.864, -10.688, 9.22], [-1.877, -5.345, 9.22], [5.7, -10.688, 9.22], [-3.774, -8.01, 9.187], [3.803, -13.354, 9.187], [3.789, -8.01, 9.187], [0.033, -8.022, 9.187], [0.019, -2.679, 9.187], [0.046, -13.366, 9.187], [-1.871, -8.016, 9.292], [-1.884, -2.672, 9.292], [5.693, -8.016, 9.292], [0.116, -4.082, 10.464], [0.143, -14.769, 10.464], [0.13, -9.426, 10.464], [-3.871, -6.605, 10.464], [3.707, -11.948, 10.464], [3.693, -6.605, 10.464], [0.109, -1.411, 10.614], [0.136, -12.098, 10.614], [0.123, -6.754, 10.614], [-3.864, -9.277, 10.614], [-3.878, -3.933, 10.614], [3.7, -9.277, 10.614], [-1.861, -5.326, 11.781], [5.699, -10.687, 11.772], [-1.882, -10.706, 11.782], [-1.873, -8.015, 11.838], [-1.879, -2.666, 11.837], [5.683, -8.02, 11.838], [1.919, -2.659, 11.847], [1.922, -13.358, 11.834], [1.886, -8.025, 11.846], [0.024, -10.686, 11.894], [0.035, -5.329, 11.894], [-7.536, -5.336, 11.888], [3.773, -5.358, 11.894], [-3.765, -5.346, 11.895], [3.795, -10.695, 11.887], [1.904, -5.346, 12.017], [-5.648, -5.346, 12.014], [1.907, -10.69, 12.014], [-3.65, -6.82, 13.006], [3.877, -12.163, 13.006], [3.833, -6.82, 13.041], [-0.09, -9.208, 12.999], [-0.024, -3.863, 13.034], [-0.026, -14.552, 13.002], [-3.718, -9.504, 13.515], [-3.705, -4.151, 13.466], [3.855, -9.53, 13.457], [-0.026, -6.525, 13.512], [-0.049, -1.157, 13.454], [-0.036, -11.882, 13.463], [1.942, -2.579, 14.419], [1.925, -13.358, 14.426], [1.865, -8.104, 14.421], [1.902, -5.343, 14.668], [-5.642, -5.298, 14.63], [1.904, -10.739, 14.63], [-1.928, -10.761, 14.704], [-1.817, -5.269, 14.711], [5.699, -10.687, 14.707], [-3.718, -7.86, 14.482], [3.844, -13.252, 14.436], [3.775, -7.974, 14.432], [-0.022, -8.172, 14.477], [0.032, -2.712, 14.428], [0.007, -13.468, 14.434], [-1.869, -8.018, 14.643], [-1.867, -2.664, 14.541], [5.676, -8.029, 14.542], [0.134, -4.021, 15.646], [0.057, -14.872, 15.578], [-0.016, -9.698, 15.533], [-3.723, -6.34, 15.548], [3.798, -11.856, 15.587], [3.668, -6.668, 15.655], [-6.357, -17.635, 17.806], [-2.585, -14.954, 17.824], [0.056, -14.715, 17.63], [-4.85, -19.802, 17.81], [-3.722, -17.378, 17.638], [-1.064, -17.136, 17.822], [1.557, -16.875, 17.842], [-3.35, -21.965, 17.558], [-2.223, -19.532, 17.819], [0.428, -19.297, 17.572], [3.081, -19.02, 17.816], [-1.801, -24.058, 17.812], [-0.689, -21.685, 17.852], [1.97, -21.388, 17.893], [4.636, -21.104, 17.852], [-7.856, -15.483, 17.534], [0.854, -23.778, 17.823], [-4.085, -12.808, 17.574], [-1.436, -12.556, 17.821], [-5.22, -15.212, 17.844], [-7.757, -17.009, 19.98], [-3.982, -14.327, 19.999], [-1.327, -14.097, 20.011], [-6.264, -19.18, 19.999], [-5.108, -16.764, 20.01], [-2.486, -16.506, 20.0], [0.17, -16.224, 20.016], [-4.727, -21.312, 20.011], [-3.606, -18.887, 20.004], [-0.949, -18.645, 20.016], [1.662, -18.389, 20.002], [-3.222, -23.441, 20.02], [-2.117, -21.054, 19.985], [0.553, -20.774, 20.053], [3.213, -20.501, 20.056], [-1.683, -25.589, 20.006], [-0.568, -23.179, 20.034], [2.089, -22.919, 20.039], [-2.856, -11.96, 20.03], [-6.639, -14.63, 20.032], [-1.611, -11.072, 22.227], [-5.386, -13.744, 22.227], [-2.74, -13.477, 22.227], [-0.093, -13.21, 22.227], [-6.515, -16.149, 22.227], [-3.868, -15.882, 22.227], [-1.222, -15.614, 22.227], [1.425, -15.347, 22.227], [-4.996, -18.286, 22.227], [-2.35, -18.019, 22.227], [0.297, -17.752, 22.227], [2.943, -17.485, 22.227], [-3.478, -20.424, 22.227], [-0.832, -20.156, 22.227], [1.815, -19.889, 22.227], [4.462, -19.622, 22.227], [-1.96, -22.561, 22.227], [0.686, -22.294, 22.227], [3.333, -22.027, 22.227], [-0.442, -24.698, 22.227], [-6.385, -17.663, 24.441], [-2.61, -14.991, 24.441], [0.037, -14.724, 24.441], [-4.866, -19.8, 24.441], [-3.738, -17.396, 24.441], [-1.092, -17.128, 24.441], [1.555, -16.861, 24.441], [-3.348, -21.938, 24.441], [-2.22, -19.533, 24.441], [0.427, -19.266, 24.441], [3.073, -18.999, 24.441], [-1.83, -24.075, 24.441], [-0.702, -21.67, 24.441], [1.945, -21.403, 24.441], [4.592, -21.136, 24.441], [-7.903, -15.525, 24.441], [0.816, -23.808, 24.441], [-4.128, -12.854, 24.441], [-1.481, -12.586, 24.441], [-5.256, -15.258, 24.441]]}, "structure_relaxed_by_DFT": {"cell_angstrom": [[-7.55, -5.344, 0.0], [7.591, -10.687, 0.0], [0.0, 0.0, 29.941]], "elements": ["O", "O", "O", "O", "O", "O", "O", "O", "O", "La", "La", "La", "La", "La", "La", "Al", "Al", "Al", "Al", "Al", "Al", "O", "O", "O", "O", "O", "O", "O", "O", "O", "O", "O", "O", "O", "O", "O", "O", "O", "O", "La", "La", "La", "La", "La", "La", "Al", "Al", "Al", "Al", "Al", "Al", "O", "O", "O", "O", "O", "O", "O", "O", "O", "O", "O", "O", "O", "O", "O", "O", "O", "O", "La", "La", "La", "La", "La", "La", "Al", "Al", "Al", "Al", "Al", "Al", "O", "O", "O", "O", "O", "O", "O", "O", "O", "O", "O", "O", "O", "O", "O", "O", "O", "O", "La", "La", "La", "La", "La", "La", "Al", "Al", "Al", "Al", "Al", "Al", "O", "O", "O", "O", "O", "O", "O", "O", "O", "Ir", "Ir", "Ir", "Ir", "Ir", "Ir", "Ir", "Ir", "Ir", "Ir", "Ir", "Ir", "Ir", "Ir", "Ir", "Ir", "Ir", "Ir", "Ir", "Ir", "Ir", "Ir", "Ir", "Ir", "Ir", "Ir", "Ir", "Ir", "Ir", "Ir", "Ir", "Ir", "Ir", "Ir", "Ir", "Ir", "Ir", "Ir", "Ir", "Ir", "Ir", "Ir", "Ir", "Ir", "Ir", "Ir", "Ir", "Ir", "Ir", "Ir", "Ir", "Ir", "Ir", "Ir", "Ir", "Ir", "Ir", "Ir", "Ir", "Ir", "Ir", "Ir", "Ir", "Ir", "Ir", "Ir", "Ir", "Ir", "Ir", "Ir", "Ir", "Ir", "Ir", "Ir", "Ir", "Ir", "Ir", "Ir", "Ir", "Ir"], "positions_angstrom": [[-3.779, -9.016, 5.5], [-3.793, -3.673, 5.5], [3.785, -9.016, 5.5], [0.024, -1.675, 5.5], [0.052, -12.362, 5.5], [0.038, -7.019, 5.5], [-1.878, -5.346, 6.412], [5.7, -10.689, 6.412], [-1.864, -10.689, 6.412], [-1.871, -8.017, 6.418], [-1.884, -2.674, 6.418], [5.693, -8.017, 6.418], [1.898, -2.674, 6.457], [1.925, -13.361, 6.457], [1.911, -8.018, 6.457], [0.009, -10.907, 6.594], [-0.005, -5.563, 6.594], [-0.018, -0.22, 6.594], [-3.737, -10.471, 6.594], [-3.751, -5.128, 6.594], [3.827, -10.471, 6.594], [1.904, -5.345, 6.539], [-5.66, -5.345, 6.539], [1.918, -10.688, 6.539], [-3.713, -6.776, 7.615], [3.864, -12.12, 7.615], [3.851, -6.776, 7.615], [-0.029, -9.258, 7.616], [-0.043, -3.914, 7.616], [-0.016, -14.601, 7.616], [-0.05, -6.543, 8.091], [-0.064, -1.2, 8.091], [-0.037, -11.887, 8.091], [-3.692, -9.49, 8.091], [-3.705, -4.147, 8.091], [3.872, -9.49, 8.091], [1.898, -2.672, 9.063], [1.925, -13.36, 9.063], [1.911, -8.016, 9.063], [1.904, -5.345, 9.209], [-5.66, -5.345, 9.209], [1.918, -10.688, 9.209], [-1.864, -10.688, 9.22], [-1.877, -5.345, 9.22], [5.7, -10.688, 9.22], [-3.774, -8.01, 9.187], [3.803, -13.354, 9.187], [3.789, -8.01, 9.187], [0.033, -8.022, 9.187], [0.019, -2.679, 9.187], [0.046, -13.366, 9.187], [-1.871, -8.016, 9.292], [-1.884, -2.672, 9.292], [5.693, -8.016, 9.292], [0.116, -4.082, 10.464], [0.143, -14.769, 10.464], [0.13, -9.426, 10.464], [-3.871, -6.605, 10.464], [3.707, -11.948, 10.464], [3.693, -6.605, 10.464], [0.109, -1.411, 10.614], [0.136, -12.098, 10.614], [0.123, -6.754, 10.614], [-3.864, -9.277, 10.614], [-3.878, -3.933, 10.614], [3.7, -9.277, 10.614], [-1.858, -5.324, 11.78], [5.7, -10.688, 11.764], [-1.882, -10.709, 11.781], [-1.87, -8.017, 11.856], [-1.875, -2.664, 11.84], [5.687, -8.027, 11.841], [1.927, -2.661, 11.858], [1.925, -13.361, 11.838], [1.883, -8.029, 11.857], [0.027, -10.689, 11.894], [0.042, -5.332, 11.888], [-7.533, -5.338, 11.887], [3.768, -5.357, 11.888], [-3.768, -5.345, 11.894], [3.793, -10.696, 11.886], [1.905, -5.346, 12.001], [-5.648, -5.351, 12.005], [1.908, -10.683, 12.004], [-3.642, -6.815, 13.013], [3.877, -12.164, 12.999], [3.821, -6.821, 13.036], [-0.096, -9.22, 13.011], [-0.009, -3.871, 13.035], [-0.026, -14.56, 13.001], [-3.72, -9.496, 13.492], [-3.708, -4.15, 13.441], [3.856, -9.532, 13.447], [-0.022, -6.541, 13.491], [-0.046, -1.162, 13.446], [-0.031, -11.888, 13.44], [1.948, -2.564, 14.415], [1.925, -13.363, 14.395], [1.864, -8.126, 14.415], [1.905, -5.35, 14.658], [-5.642, -5.294, 14.629], [1.904, -10.743, 14.625], [-1.937, -10.768, 14.646], [-1.802, -5.268, 14.648], [5.702, -10.692, 14.684], [-3.715, -7.847, 14.497], [3.842, -13.259, 14.42], [3.776, -7.979, 14.416], [-0.024, -8.191, 14.497], [0.036, -2.715, 14.417], [0.01, -13.468, 14.424], [-1.869, -8.02, 14.644], [-1.866, -2.677, 14.509], [5.678, -8.019, 14.509], [0.146, -4.005, 15.639], [0.054, -14.86, 15.569], [-0.048, -9.744, 15.54], [-3.689, -6.299, 15.546], [3.798, -11.87, 15.563], [3.67, -6.693, 15.642], [-6.376, -17.632, 17.677], [-2.601, -14.947, 17.695], [0.05, -14.706, 17.614], [-4.853, -19.78, 17.679], [-3.732, -17.365, 17.602], [-1.08, -17.122, 17.693], [1.54, -16.866, 17.718], [-3.374, -21.953, 17.573], [-2.234, -19.518, 17.698], [0.416, -19.287, 17.586], [3.069, -19.012, 17.699], [-1.81, -24.048, 17.706], [-0.704, -21.676, 17.726], [1.962, -21.376, 17.78], [4.609, -21.087, 17.727], [-7.858, -15.466, 17.572], [0.829, -23.756, 17.69], [-4.096, -12.794, 17.587], [-1.447, -12.548, 17.7], [-5.222, -15.201, 17.718], [-7.762, -17.008, 19.872], [-3.985, -14.326, 19.891], [-1.34, -14.084, 19.889], [-6.258, -19.162, 19.875], [-5.12, -16.749, 19.884], [-2.48, -16.485, 19.872], [0.163, -16.217, 19.906], [-4.745, -21.299, 19.883], [-3.613, -18.883, 19.894], [-0.965, -18.633, 19.892], [1.666, -18.376, 19.881], [-3.227, -23.434, 19.897], [-2.11, -21.038, 19.869], [0.548, -20.763, 19.94], [3.203, -20.495, 19.944], [-1.688, -25.576, 19.886], [-0.576, -23.172, 19.91], [2.087, -22.907, 19.918], [-2.857, -11.942, 19.904], [-6.637, -14.61, 19.904], [-1.614, -11.06, 22.123], [-5.389, -13.732, 22.123], [-2.743, -13.464, 22.123], [-0.096, -13.197, 22.123], [-6.518, -16.136, 22.123], [-3.871, -15.869, 22.123], [-1.224, -15.602, 22.123], [1.422, -15.335, 22.123], [-5.0, -18.274, 22.123], [-2.353, -18.006, 22.123], [0.294, -17.739, 22.123], [2.94, -17.472, 22.123], [-3.481, -20.411, 22.123], [-0.835, -20.144, 22.123], [1.812, -19.877, 22.123], [4.459, -19.61, 22.123], [-1.963, -22.548, 22.123], [0.684, -22.281, 22.123], [3.33, -22.014, 22.123], [-0.445, -24.686, 22.123], [-6.388, -17.65, 24.336], [-2.613, -14.978, 24.336], [0.034, -14.711, 24.336], [-4.87, -19.788, 24.336], [-3.741, -17.383, 24.336], [-1.094, -17.116, 24.336], [1.552, -16.849, 24.336], [-3.351, -21.925, 24.336], [-2.223, -19.52, 24.336], [0.424, -19.253, 24.336], [3.07, -18.986, 24.336], [-1.833, -24.062, 24.336], [-0.705, -21.658, 24.336], [1.942, -21.391, 24.336], [4.588, -21.124, 24.336], [-7.906, -15.513, 24.336], [0.814, -23.795, 24.336], [-4.131, -12.841, 24.336], [-1.484, -12.574, 24.336], [-5.259, -15.246, 24.336]]}, "run_times": ["search of a film's placings with PET-MAD (200 atoms): 135 s on 16 vCPUs (Intel Xeon).", "r²SCAN+rVV10 relaxation of a slab, 5 runs (80 to 200 atoms): 50 to 842 s each on 16 vCPUs (AMD EPYC).", "r²SCAN+rVV10 levels of a slab (200 atoms): 160 s on 16 vCPUs (AMD EPYC)."]}